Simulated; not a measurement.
{"formula": "MgCuGe", "space_group": "I4/mmm", "property": "Bader charges", "method": {"name": "r²SCAN, with Bader's analysis of the density", "program": "our DFT code", "known_error": "In our tests on over 100 crystals, our DFT code's and VASP's mean charges of an element differed by 0.01 e in the median, and by about 0.3 e at most, in perchlorates, where our DFT code's match a calculation with all the electrons."}, "notes": ["A Bader charge is not an oxidation state: in a salt it's usually smaller, and in an alloy it also counts how the atoms share the space.", "Our own script averages the atoms' charges, and gives any maximum of the density on a bond between two like atoms of a non-metal or metalloid to those atoms.", "Electrons between the atoms, as in an electride, count as an atom's unless the density has a maximum there."], "caution": "The crystal's structure or ground state is in some doubt; see the notes after the results.", "values": {"mean_charges_e": {"Mg": 1.6, "Cu": -0.39, "Ge": -1.21}, "mean_basin_volumes_Å3": {"Mg": 6.4, "Cu": 15.3, "Ge": 27.6}}, "structure": {"cell": {"a": 3.985, "c": 12.432}, "sites": [["Mg", "4e", 0, 0, 0.158], ["Cu", "4c", 0, 0.5, 0], ["Ge", "4e", 0, 0, 0.3781]], "relaxed_in": "r²SCAN", "starting_structure": "a calculated one from the Alexandria database"}, "ground_state": {"method": "r²SCAN", "program": "our DFT code", "energy_above_hull_meV_per_atom": 35, "magnetic_order": "none"}, "notes_on_the_results": {"notes": ["The remaining notes are on the crystal's structure and ground state.", "Another structure of this formula, one from Alexandria in space group P4/nmm, lies 28 meV per atom below the crystal."]}, "run_times": {"this_property": ["Our DFT code, r²SCAN single point with Bader charges (6 atoms, 972 k-points): 30 s on 4 vCPUs (Intel Xeon)."]}}